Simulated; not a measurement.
{"material": "amorphous Zn₀.₆La₀.₄O₁.₂ on Si", "family": "amorphous insulators on silicon, germanium and other cubic channels", "design": {"channel": "Si", "host": "Zn", "guest": "La", "share": 0.4, "nitrogen": 0}, "what": "one cell of amorphous Zn₀.₆La₀.₄O₁.₂", "formula": "La20Zn30O60", "method": "Quenched from the melt with the learned potential PET-MAD, which also gave the vibrations, and relaxed with its cell in r²SCAN (our DFT code). The gap with vibrations is from one snapshot, so its difference from the gap at rest is noisy. A gap is at Γ. It passes over one filled level for every 20 anions, and up to as many empty ones that are spread over fewer than ten atoms. The optical permittivity is from r²SCAN in VASP.", "check_against_measurements": {"summary": "This method failed its check, against internal photoemission from one group on 12 channels and photoemission from seven groups on silicon. Between channels, a change in the insulator's conduction edge over the channel's valence edge was 0.68 eV off (root mean square), where 0.5 was allowed and predicting no change gives 0.70. A change of insulator was 0.69 eV off for electrons, against 0.64, and 0.87 for holes, against 0.92. Without silica, both were about twice as far off as predicting no change. Against internal photoemission, the conduction edges of insulators other than silica lay 0.5 eV too low on silicon, on average, and 0.5 eV too high on germanium. Barriers for holes were 0.7 eV too high on average, and Al₂O₃'s and HfO₂'s on silicon 0.9 to 2.3 eV too high. Nine of the alloy channels weren't compared, SiGe among them. The channel's gap, which the barrier for electrons subtracts, is unchecked, as are the density, the permittivity and the bonds.", "properties": {}}, "caveats": ["By our own rule, a cell is partly crystallised if its cations' strongest Bragg peak is over half a perfect crystal's. Glassy ones have 0.15 to 0.4 of it, and some lie between.", "The hybrid's gaps of these glasses can miss those of real films by about 2 eV either way. Silica's is 9.9 eV against a measured 8.9 (Afanas'ev and Stesmans, 2000)."], "quench_ps": 15.0, "partly_crystallised": false, "density_g_cm3": 5.832, "optical_permittivity_zz": 4.045, "gap_ev": {"r2scan": 2.668, "hse06": 3.765, "dielectric_dependent_pbe0": 4.468, "dielectric_dependent_pbe0_with_vibrations": 4.239}, "cations": {"La": {"anions_around": 6.4, "median_bond_angstrom": 2.469}, "Zn": {"anions_around": 3.933, "median_bond_angstrom": 1.97}}, "largest_force_left_ev_angstrom": 0.03, "structure_from_learned_potential": {"lattice_angstrom": [[11.751, 0.0, 0.0], [0.0, 11.751, 0.0], [0.0, 0.0, 11.751]], "sites_fractional": [["La", 0.2988, 0.2933, 0.8624], ["O", 0.3937, 0.5513, 0.6595], ["O", 0.5502, 0.7068, 0.4757], ["Zn", 0.7628, 0.5716, 0.781], ["O", 0.0966, 0.1613, 0.6481], ["Zn", 0.2524, 0.6281, 0.635], ["O", 0.9049, 0.2155, 0.4574], ["O", 0.9986, 0.1916, 0.1942], ["Zn", 0.1017, 0.8074, 0.712], ["O", 0.6408, 0.3464, 0.203], ["Zn", 0.6082, 0.1876, 0.1938], ["O", 0.4478, 0.1447, 0.2133], ["Zn", 0.6424, 0.8145, 0.7951], ["Zn", 0.222, 0.4523, 0.0821], ["O", 0.6922, 0.9573, 0.5833], ["La", 0.1145, 0.8, 0.4399], ["Zn", 0.439, 0.5752, 0.1253], ["Zn", 0.7255, 0.0649, 0.7285], ["Zn", 0.0808, 0.8905, 0.1517], ["O", 0.8971, 0.4795, 0.7372], ["Zn", 0.7026, 0.0046, 0.0082], ["O", 0.7669, 0.4915, 0.9348], ["O", 0.2313, 0.2982, 0.1341], ["Zn", 0.375, 0.8672, 0.6829], ["O", 0.1268, 0.3774, 0.7934], ["La", 0.6349, 0.3387, 0.9725], ["O", 0.0688, 0.9265, 0.822], ["La", 0.6342, 0.477, 0.3582], ["O", 0.1288, 0.7666, 0.0601], ["Zn", 0.546, 0.6297, 0.62], ["O", 0.4339, 0.2067, 0.4603], ["O", 0.2758, 0.7813, 0.2886], ["Zn", 0.1681, 0.1599, 0.0645], ["La", 0.9464, 0.3683, 0.9012], ["Zn", 0.515, 0.8192, 0.0335], ["O", 0.8731, 0.1439, 0.7341], ["La", 0.2724, 0.1151, 0.541], ["La", 0.0072, 0.6097, 0.1504], ["O", 0.5427, 0.5012, 0.0286], ["O", 0.2015, 0.607, 0.4763], ["O", 0.6678, 0.8751, 0.1215], ["Zn", 0.4655, 0.0857, 0.7253], ["La", 0.2582, 0.9282, 0.9483], ["O", 0.1992, 0.225, 0.3775], ["O", 0.955, 0.9594, 0.5166], ["Zn", 0.4453, 0.0965, 0.0473], ["La", 0.3481, 0.9693, 0.2731], ["O", 0.976, 0.8961, 0.268], ["O", 0.0328, 0.4402, 0.5538], ["O", 0.6018, 0.168, 0.6866], ["La", 0.7011, 0.6253, 0.0743], ["La", 0.4969, 0.3577, 0.6275], ["O", 0.3557, 0.221, 0.691], ["La", 0.8308, 0.3701, 0.5751], ["O", 0.0078, 0.6581, 0.3455], ["O", 0.4365, 0.9909, 0.5726], ["La", 0.8226, 0.8143, 0.5491], ["O", 0.8163, 0.5302, 0.2132], ["O", 0.5392, 0.9169, 0.3565], ["O", 0.6325, 0.5136, 0.6936], ["O", 0.2984, 0.4863, 0.9382], ["Zn", 0.1158, 0.3002, 0.2576], ["Zn", 0.6073, 0.7627, 0.3256], ["O", 0.1349, 0.641, 0.7563], ["Zn", 0.9246, 0.1361, 0.0491], ["O", 0.1868, 0.0095, 0.1342], ["Zn", 0.1561, 0.5303, 0.8677], ["O", 0.8692, 0.984, 0.0446], ["Zn", 0.0304, 0.0947, 0.7946], ["La", 0.8499, 0.3208, 0.2397], ["O", 0.6052, 0.1361, 0.0276], ["Zn", 0.0061, 0.5768, 0.6571], ["Zn", 0.2662, 0.7159, 0.1374], ["O", 0.3857, 0.9703, 0.809], ["O", 0.4495, 0.4515, 0.417], ["Zn", 0.8475, 0.6279, 0.3504], ["O", 0.0511, 0.1748, 0.9402], ["La", 0.3688, 0.304, 0.3033], ["La", 0.3715, 0.6295, 0.3877], ["O", 0.874, 0.7342, 0.0635], ["La", 0.8934, 0.8447, 0.8991], ["O", 0.8309, 0.2764, 0.0427], ["La", 0.021, 0.0732, 0.3537], ["O", 0.5491, 0.6345, 0.2389], ["O", 0.9961, 0.7343, 0.6011], ["O", 0.0285, 0.4329, 0.274], ["O", 0.7155, 0.1122, 0.2929], ["Zn", 0.5488, 0.8699, 0.5398], ["O", 0.0683, 0.4861, 0.0087], ["O", 0.1957, 0.9822, 0.4052], ["Zn", 0.0963, 0.3236, 0.6435], ["O", 0.6013, 0.7266, 0.9307], ["O", 0.7714, 0.7766, 0.3361], ["O", 0.6555, 0.3226, 0.4909], ["O", 0.2946, 0.544, 0.2021], ["Zn", 0.0752, 0.5138, 0.4129], ["O", 0.3841, 0.7062, 0.0243], ["O", 0.2409, 0.805, 0.6178], ["La", 0.6109, 0.1199, 0.4778], ["O", 0.7206, 0.9519, 0.8503], ["O", 0.4853, 0.3682, 0.8366], ["La", 0.4569, 0.5784, 0.8604], ["O", 0.3071, 0.1268, 0.9669], ["O", 0.7907, 0.7369, 0.7527], ["O", 0.7967, 0.5259, 0.4651], ["Zn", 0.6522, 0.9715, 0.2505], ["O", 0.4147, 0.9345, 0.0808], ["Zn", 0.8376, 0.8527, 0.1847], ["Zn", 0.9364, 0.1095, 0.5849], ["O", 0.518, 0.778, 0.6954]]}, "structure_after_r2scan": {"lattice_angstrom": [[12.029, -0.174, -0.335], [-0.174, 11.552, 0.117], [-0.335, 0.117, 11.691]], "sites_fractional": [["La", 0.3059, 0.2937, 0.8521], ["O", 0.3995, 0.5538, 0.6505], ["O", 0.5554, 0.7109, 0.4772], ["Zn", 0.7687, 0.5749, 0.7871], ["O", 0.097, 0.1532, 0.6405], ["Zn", 0.2558, 0.6254, 0.6347], ["O", 0.8979, 0.2285, 0.4538], ["O", 0.9877, 0.1812, 0.2059], ["Zn", 0.1044, 0.8055, 0.7111], ["O", 0.6465, 0.3465, 0.197], ["Zn", 0.5968, 0.1886, 0.1935], ["O", 0.4389, 0.1573, 0.2039], ["Zn", 0.6462, 0.818, 0.7997], ["Zn", 0.2218, 0.4487, 0.0779], ["O", 0.6946, 0.9591, 0.5873], ["La", 0.121, 0.791, 0.4366], ["Zn", 0.4387, 0.5806, 0.1222], ["Zn", 0.7297, 0.0724, 0.7273], ["Zn", 0.0914, 0.8815, 0.1621], ["O", 0.8994, 0.4857, 0.7439], ["Zn", 0.6947, 0.0076, 0.0091], ["O", 0.7659, 0.5029, 0.9411], ["O", 0.2184, 0.2909, 0.1335], ["Zn", 0.3816, 0.8624, 0.687], ["O", 0.1246, 0.3632, 0.791], ["La", 0.6391, 0.3479, 0.9781], ["O", 0.0701, 0.9231, 0.8197], ["La", 0.6343, 0.4784, 0.3481], ["O", 0.1227, 0.7543, 0.0687], ["Zn", 0.5549, 0.6291, 0.6229], ["O", 0.4286, 0.1937, 0.4509], ["O", 0.2788, 0.7789, 0.2906], ["Zn", 0.1707, 0.1507, 0.0537], ["La", 0.9466, 0.3541, 0.8976], ["Zn", 0.509, 0.8242, 0.0352], ["O", 0.8764, 0.1598, 0.7325], ["La", 0.2771, 0.1092, 0.5439], ["La", 0.9954, 0.5972, 0.1414], ["O", 0.5412, 0.5081, 0.0317], ["O", 0.2066, 0.5991, 0.4732], ["O", 0.6577, 0.8738, 0.1201], ["Zn", 0.4744, 0.0822, 0.7302], ["La", 0.2623, 0.9144, 0.9481], ["O", 0.1934, 0.2307, 0.3845], ["O", 0.9423, 0.9683, 0.5215], ["Zn", 0.4404, 0.0991, 0.0408], ["La", 0.3529, 0.971, 0.2742], ["O", 0.9922, 0.8968, 0.276], ["O", 0.0256, 0.4435, 0.5549], ["O", 0.6043, 0.1713, 0.6871], ["La", 0.6974, 0.6398, 0.0774], ["La", 0.5048, 0.3591, 0.625], ["O", 0.3665, 0.2178, 0.6891], ["La", 0.8242, 0.3813, 0.5779], ["O", 0.0102, 0.6532, 0.3363], ["O", 0.4411, 0.9857, 0.5771], ["La", 0.822, 0.8158, 0.5509], ["O", 0.8083, 0.5316, 0.2164], ["O", 0.5446, 0.9252, 0.3555], ["O", 0.647, 0.5084, 0.6819], ["O", 0.2985, 0.4817, 0.9369], ["Zn", 0.1079, 0.2948, 0.2495], ["Zn", 0.61, 0.7692, 0.3294], ["O", 0.1438, 0.636, 0.7511], ["Zn", 0.9219, 0.1343, 0.0562], ["O", 0.1952, 0.9995, 0.125], ["Zn", 0.1536, 0.5193, 0.8636], ["O", 0.8558, 0.9837, 0.06], ["Zn", 0.0387, 0.0954, 0.789], ["La", 0.8442, 0.308, 0.252], ["O", 0.5977, 0.1375, 0.0268], ["Zn", 0.0071, 0.577, 0.6571], ["Zn", 0.2632, 0.7054, 0.141], ["O", 0.3938, 0.9647, 0.8162], ["O", 0.4544, 0.4485, 0.4146], ["Zn", 0.8523, 0.6341, 0.3462], ["O", 0.0399, 0.1608, 0.9428], ["La", 0.3568, 0.3048, 0.3015], ["La", 0.3764, 0.6255, 0.3939], ["O", 0.8726, 0.7421, 0.0675], ["La", 0.8958, 0.8595, 0.9055], ["O", 0.832, 0.2756, 0.0392], ["La", 0.0266, 0.0743, 0.3704], ["O", 0.5484, 0.6411, 0.2401], ["O", 0.9967, 0.7353, 0.5954], ["O", 0.0233, 0.4263, 0.2715], ["O", 0.7109, 0.1178, 0.2939], ["Zn", 0.5509, 0.8692, 0.5454], ["O", 0.0705, 0.4803, 0.0028], ["O", 0.2014, 0.9787, 0.4045], ["Zn", 0.0894, 0.3177, 0.6355], ["O", 0.5876, 0.7336, 0.9309], ["O", 0.7742, 0.7872, 0.3332], ["O", 0.6558, 0.3217, 0.4855], ["O", 0.3027, 0.5369, 0.2009], ["Zn", 0.0736, 0.5073, 0.4109], ["O", 0.3718, 0.7119, 0.0212], ["O", 0.2417, 0.8051, 0.623], ["La", 0.6066, 0.1185, 0.4743], ["O", 0.723, 0.9609, 0.8532], ["O", 0.4882, 0.3788, 0.8336], ["La", 0.4513, 0.5839, 0.8601], ["O", 0.3006, 0.1254, 0.9574], ["O", 0.7921, 0.7455, 0.762], ["O", 0.7917, 0.5393, 0.4645], ["Zn", 0.6587, 0.971, 0.2474], ["O", 0.4148, 0.9371, 0.0867], ["Zn", 0.849, 0.8611, 0.1907], ["Zn", 0.9234, 0.1198, 0.5835], ["O", 0.521, 0.7738, 0.6979]]}, "run_times": ["r²SCAN and HSE06 on the channel's crystal in our DFT code (8 atoms): 26 s on 16 vCPUs (Intel Xeon).", "melt, quench and vibrations of the glass with PET-MAD, 6 runs (110 atoms): 970 to 1,112 s each on 4 vCPUs (Intel Xeon).", "r²SCAN relaxation of the glass in our DFT code, 6 runs (110 atoms): 171 to 630 s each on 16 vCPUs (AMD EPYC, Intel Xeon).", "levels of the glass in our DFT code, once with HSE06 and twice with dielectric-dependent PBE0, 6 runs (110 atoms): 381 to 832 s each on 16 vCPUs (AMD EPYC).", "melt and quench of the insulator on the channel with PET-MAD, 10 runs (225 atoms): 616 to 3,151 s each on 16 vCPUs (AMD EPYC, Intel Xeon).", "r²SCAN relaxation of the stack in our DFT code, 10 runs (225 atoms): 190 to 814 s each on 16 vCPUs (AMD EPYC, Intel Xeon)."]}